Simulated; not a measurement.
{"material": "amorphous Sm₀.₈Si₀.₂O₁.₃₇N₀.₁₅ on Ge", "family": "amorphous insulators on silicon, germanium and other cubic channels", "design": {"channel": "Ge", "host": "Sm", "guest": "Si", "share": 0.2, "nitrogen": 0.1}, "what": "one periodic stack of amorphous Sm₀.₈Si₀.₂O₁.₃₇N₀.₁₅ and Ge(001), with two interfaces", "formula": "Sm39Ge88N9O81Si10", "method": "A stack is periodic, with two abrupt interfaces on Ge(001), and has no native oxide, interlayer, hydrogen or fixed charge. The insulator has just enough extra anions to take the electrons of the faces' cut bonds. The insulator was melted and quenched between the faces by the learned potential PET-MAD, with every mass set to 25 u, under restraints that keep the channel whole, its back bonds free of anions, the anions apart and the film unpolarised. Then r²SCAN relaxed it for up to about eight steps at one k-point, with the channel's inner planes held, and lined up the two sides by the potentials at their atoms. The insulator's edges are medians over 6 cells of the glass alone, which PET-MAD quenched and r²SCAN relaxed. They are from PBE0 with 1/ε∞ of exact exchange, in one snapshot of PET-MAD's zero-point and 300 K vibrations. The channel's edges are HSE06's at r²SCAN's lattice, with the valence edge raised as spin–orbit coupling raises r²SCAN's. The code is our DFT code, but for the channel's lattice and spin–orbit shift and the glass's ε∞, which are VASP's.", "check_against_measurements": {"summary": "This method failed its check, against internal photoemission from one group on 12 channels and photoemission from seven groups on silicon. Between channels, a change in the insulator's conduction edge over the channel's valence edge was 0.68 eV off (root mean square), where 0.5 was allowed and predicting no change gives 0.70. A change of insulator was 0.69 eV off for electrons, against 0.64, and 0.87 for holes, against 0.92. Without silica, both were about twice as far off as predicting no change. Against internal photoemission, the conduction edges of insulators other than silica lay 0.5 eV too low on silicon, on average, and 0.5 eV too high on germanium. Barriers for holes were 0.7 eV too high on average, and Al₂O₃'s and HfO₂'s on silicon 0.9 to 2.3 eV too high. Nine of the alloy channels weren't compared, SiGe among them. The channel's gap, which the barrier for electrons subtracts, is unchecked, as are the density, the permittivity and the bonds.", "properties": {}}, "known_limit": "Where our DFT code holds a lanthanide's 4f shell in the core, it uses pslibrary's PAW files with an added f projector. That projector was set by agreement with VASP, so a repeat in VASP isn't wholly independent.", "caveats": ["The potential feels no long-range field, and it sets where the ions near the interface end up, and so the interface's dipole. Melting eight pairs again in r²SCAN moved their mean barriers by up to 0.7 eV, and the standard errors leave that out.", "A stack has a gap if r²SCAN gives it over 0.3 eV at its one k-point. The others are averaged in, and the mean is unsound if they are the majority.", "The learned potential treated Sm as Y. DFT has Sm with its 4f shell in the core, so the edges leave out any 4f levels.", "By our own rule, a cell is partly crystallised if its cations' strongest Bragg peak is over half a perfect crystal's. Glassy ones have 0.15 to 0.4 of it, and some lie between.", "The hybrid's gaps of these glasses can miss those of real films by about 2 eV either way. Silica's is 9.9 eV against a measured 8.9 (Afanas'ev and Stesmans, 2000)."], "this_stack": {"electron_barrier_ev": 2.337, "hole_barrier_ev": 1.857, "r2scan_gap_at_one_k_point_ev": 0.906}, "mean_of_all_stacks": {"electron_barrier_ev": 2.37, "hole_barrier_ev": 1.825, "percent_with_a_gap": 80.0}, "partly_crystallised": false, "strongest_bragg_peak_of_the_cations": 0.382, "mean_atom_of_the_channel_faces": {"bonds_to_insulator_anions": 2.062, "bonds_to_insulator_cations": 0.0, "bonds_along_the_face": 0.0, "share_with_under_four_bonds": 0.0}, "largest_force_left_ev_angstrom": 0.12, "quench_ps": 13.8, "structure_from_learned_potential": {"lattice_angstrom": [[11.361, 0.0, 0.0], [0.0, 11.361, 0.0], [0.0, 0.0, 32.846]], "sites_fractional": [["Ge", 0.9633, 0.958, 0.4413], ["Ge", 0.2601, 0.2729, 0.434], ["Ge", 0.9796, 0.4761, 0.4337], ["Ge", 0.271, 0.77, 0.4295], ["Ge", 0.4976, 0.9651, 0.4369], ["Ge", 0.7567, 0.269, 0.4356], ["Ge", 0.4888, 0.4726, 0.4373], ["Ge", 0.7678, 0.7532, 0.4283], ["Ge", 0.1225, 0.3748, 0.3889], ["Ge", 0.3813, 0.1217, 0.3945], ["Ge", 0.1141, 0.8741, 0.3917], ["Ge", 0.3833, 0.6215, 0.3919], ["Ge", 0.6243, 0.3736, 0.3888], ["Ge", 0.8749, 0.1188, 0.3965], ["Ge", 0.6258, 0.8645, 0.3869], ["Ge", 0.8816, 0.6188, 0.3879], ["Ge", 0.9966, 0.2428, 0.3483], ["Ge", 0.2479, 0.001, 0.349], ["Ge", 0.002, 0.7483, 0.3458], ["Ge", 0.2505, 0.5024, 0.3475], ["Ge", 0.4982, 0.2469, 0.3473], ["Ge", 0.7494, 0.0027, 0.3482], ["Ge", 0.499, 0.7443, 0.3451], ["Ge", 0.7484, 0.4996, 0.3461], ["Ge", 0.125, 0.125, 0.3026], ["Ge", 0.375, 0.375, 0.3026], ["Ge", 0.125, 0.625, 0.3026], ["Ge", 0.375, 0.875, 0.3026], ["Ge", 0.625, 0.125, 0.3026], ["Ge", 0.875, 0.375, 0.3026], ["Ge", 0.625, 0.625, 0.3026], ["Ge", 0.875, 0.875, 0.3026], ["Ge", 0.0, 0.0, 0.2594], ["Ge", 0.25, 0.25, 0.2594], ["Ge", 0.0, 0.5, 0.2594], ["Ge", 0.25, 0.75, 0.2594], ["Ge", 0.5, 0.0, 0.2594], ["Ge", 0.75, 0.25, 0.2594], ["Ge", 0.5, 0.5, 0.2594], ["Ge", 0.75, 0.75, 0.2594], ["Ge", 0.125, 0.375, 0.2162], ["Ge", 0.375, 0.125, 0.2162], ["Ge", 0.125, 0.875, 0.2162], ["Ge", 0.375, 0.625, 0.2162], ["Ge", 0.625, 0.375, 0.2162], ["Ge", 0.875, 0.125, 0.2162], ["Ge", 0.625, 0.875, 0.2162], ["Ge", 0.875, 0.625, 0.2162], ["Ge", 0.0, 0.25, 0.1729], ["Ge", 0.25, 0.0, 0.1729], ["Ge", 0.0, 0.75, 0.1729], ["Ge", 0.25, 0.5, 0.1729], ["Ge", 0.5, 0.25, 0.1729], ["Ge", 0.75, 0.0, 0.1729], ["Ge", 0.5, 0.75, 0.1729], ["Ge", 0.75, 0.5, 0.1729], ["Ge", 0.125, 0.125, 0.1297], ["Ge", 0.375, 0.375, 0.1297], ["Ge", 0.125, 0.625, 0.1297], ["Ge", 0.375, 0.875, 0.1297], ["Ge", 0.625, 0.125, 0.1297], ["Ge", 0.875, 0.375, 0.1297], ["Ge", 0.625, 0.625, 0.1297], ["Ge", 0.875, 0.875, 0.1297], ["Ge", 0.0052, 0.9941, 0.0857], ["Ge", 0.2584, 0.2465, 0.0839], ["Ge", 0.0016, 0.5013, 0.0864], ["Ge", 0.2522, 0.7474, 0.086], ["Ge", 0.4985, 0.0045, 0.0859], ["Ge", 0.7514, 0.2472, 0.0895], ["Ge", 0.4985, 0.501, 0.0831], ["Ge", 0.7489, 0.7527, 0.0845], ["Ge", 0.1278, 0.3738, 0.0439], ["Ge", 0.3968, 0.1354, 0.0374], ["Ge", 0.1296, 0.8678, 0.041], ["Ge", 0.3673, 0.6235, 0.0381], ["Ge", 0.6346, 0.3697, 0.0452], ["Ge", 0.8649, 0.115, 0.0474], ["Ge", 0.6158, 0.8784, 0.0418], ["Ge", 0.8878, 0.6361, 0.0428], ["Ge", 0.9752, 0.2574, 0.0087], ["Ge", 0.2731, 0.9921, 0.0002], ["Ge", 0.0242, 0.7328, 0.9869], ["Ge", 0.2319, 0.5018, 0.9943], ["Ge", 0.5601, 0.2414, 0.9918], ["Ge", 0.7353, 0.0109, 0.9983], ["Ge", 0.4698, 0.7765, 0.9968], ["Ge", 0.7764, 0.4834, 0.0057], ["Sm", 0.9352, 0.261, 0.8555], ["Sm", 0.2708, 0.4988, 0.6112], ["O", 0.6075, 0.385, 0.8366], ["Sm", 0.7272, 0.5141, 0.5165], ["N", 0.8795, 0.4959, 0.6889], ["O", 0.4058, 0.7475, 0.8137], ["Si", 0.8663, 0.3858, 0.7236], ["Sm", 0.2081, 0.8342, 0.594], ["N", 0.5201, 0.5082, 0.7599], ["O", 0.437, 0.4618, 0.891], ["O", 0.8191, 0.2507, 0.72], ["O", 0.9204, 0.6001, 0.6223], ["O", 0.8682, 0.4081, 0.5417], ["O", 0.6948, 0.6758, 0.468], ["Sm", 0.2253, 0.5192, 0.8844], ["O", 0.3564, 0.2491, 0.9013], ["Sm", 0.7035, 0.8372, 0.511], ["Sm", 0.7296, 0.7304, 0.9401], ["O", 0.7771, 0.2909, 0.9083], ["O", 0.5462, 0.9139, 0.8809], ["O", 0.5397, 0.7306, 0.9522], ["Si", 0.9667, 0.5387, 0.843], ["Sm", 0.5131, 0.2779, 0.5101], ["O", 0.6598, 0.6543, 0.8857], ["N", 0.6633, 0.1291, 0.967], ["O", 0.0725, 0.3825, 0.906], ["N", 0.1219, 0.5081, 0.6596], ["O", 0.2847, 0.4616, 0.8214], ["O", 0.7627, 0.4477, 0.7546], ["O", 0.0683, 0.917, 0.7941], ["O", 0.2921, 0.21, 0.7959], ["N", 0.2799, 0.4152, 0.951], ["O", 0.8572, 0.487, 0.8703], ["O", 0.1166, 0.5996, 0.9715], ["Sm", 0.9459, 0.8224, 0.8301], ["O", 0.5206, 0.024, 0.699], ["Si", 0.2091, 0.552, 0.6991], ["O", 0.0471, 0.1833, 0.7994], ["O", 0.0502, 0.6113, 0.8752], ["O", 0.8028, 0.1794, 0.8113], ["Sm", 0.1631, 0.6182, 0.5233], ["O", 0.3142, 0.9576, 0.7814], ["Sm", 0.0145, 0.0025, 0.5517], ["O", 0.2483, 0.7029, 0.4754], ["Sm", 0.3511, 0.5883, 0.7747], ["O", 0.8081, 0.9153, 0.9635], ["O", 0.4085, 0.1153, 0.5092], ["Sm", 0.6708, 0.1461, 0.6841], ["Sm", 0.9088, 0.7392, 0.5798], ["O", 0.9362, 0.6357, 0.8077], ["O", 0.3361, 0.5816, 0.6751], ["O", 0.4518, 0.4034, 0.6247], ["O", 0.0324, 0.9028, 0.6133], ["O", 0.8935, 0.7687, 0.7038], ["Sm", 0.4677, 0.4295, 0.6965], ["O", 0.6542, 0.2769, 0.6322], ["O", 0.809, 0.9262, 0.8002], ["Sm", 0.9495, 0.5041, 0.9316], ["Sm", 0.9591, 0.6146, 0.7402], ["Si", 0.7097, 0.1664, 0.9159], ["O", 0.0313, 0.4216, 0.8263], ["O", 0.047, 0.5055, 0.4808], ["Si", 0.6529, 0.5449, 0.7415], ["O", 0.2966, 0.981, 0.8743], ["O", 0.2464, 0.0571, 0.9518], ["Sm", 0.1677, 0.2339, 0.9297], ["Sm", 0.6577, 0.4531, 0.8943], ["O", 0.0484, 0.0027, 0.4844], ["Sm", 0.0429, 0.3397, 0.5235], ["Si", 0.744, 0.9461, 0.5976], ["Sm", 0.666, 0.2934, 0.7832], ["O", 0.6135, 0.9421, 0.5777], ["N", 0.848, 0.8616, 0.4598], ["O", 0.0555, 0.9882, 0.7136], ["Si", 0.4074, 0.3696, 0.9284], ["O", 0.6333, 0.5289, 0.6913], ["Sm", 0.6561, 0.0321, 0.8361], ["O", 0.6209, 0.3816, 0.562], ["Sm", 0.4359, 0.0461, 0.9116], ["Sm", 0.2469, 0.0419, 0.4882], ["Sm", 0.1533, 0.3456, 0.7806], ["Sm", 0.1789, 0.0599, 0.8275], ["Sm", 0.9238, 0.9343, 0.6696], ["O", 0.0671, 0.7678, 0.546], ["N", 0.1573, 0.6547, 0.7339], ["O", 0.9917, 0.3979, 0.7467], ["O", 0.3795, 0.7955, 0.7362], ["Sm", 0.4347, 0.1165, 0.7556], ["O", 0.6739, 0.2345, 0.479], ["O", 0.0756, 0.8617, 0.9598], ["O", 0.5524, 0.47, 0.4863], ["O", 0.781, 0.0602, 0.6249], ["N", 0.5396, 0.1606, 0.8056], ["Sm", 0.4312, 0.3094, 0.8376], ["O", 0.7445, 0.534, 0.9552], ["O", 0.728, 0.6645, 0.7489], ["Si", 0.4173, 0.8536, 0.7807], ["O", 0.6276, 0.7895, 0.6858], ["O", 0.2666, 0.443, 0.7298], ["Sm", 0.8276, 0.2808, 0.5891], ["O", 0.2708, 0.66, 0.5792], ["O", 0.5472, 0.9128, 0.7811], ["O", 0.3835, 0.3563, 0.4553], ["O", 0.0371, 0.8971, 0.8795], ["O", 0.5892, 0.1528, 0.8895], ["O", 0.4846, 0.2117, 0.5792], ["O", 0.8615, 0.3817, 0.454], ["O", 0.9521, 0.363, 0.6255], ["Sm", 0.4624, 0.8579, 0.6764], ["O", 0.7918, 0.0121, 0.7149], ["Sm", 0.7052, 0.8558, 0.7426], ["Sm", 0.2036, 0.849, 0.9099], ["O", 0.8304, 0.9289, 0.5563], ["O", 0.3732, 0.8863, 0.9724], ["Sm", 0.168, 0.8603, 0.7416], ["O", 0.1711, 0.4416, 0.556], ["N", 0.534, 0.3439, 0.9517], ["O", 0.7856, 0.8305, 0.6246], ["O", 0.9716, 0.183, 0.5565], ["O", 0.9181, 0.6927, 0.9484], ["O", 0.0153, 0.1682, 0.9666], ["Sm", 0.4868, 0.7342, 0.8792], ["Si", 0.5511, 0.3232, 0.6017], ["Si", 0.9758, 0.4866, 0.6485], ["O", 0.1788, 0.2283, 0.478], ["O", 0.2277, 0.9845, 0.5508], ["O", 0.5641, 0.9393, 0.4836], ["O", 0.5432, 0.2595, 0.7217], ["O", 0.3006, 0.6925, 0.8961], ["O", 0.3467, 0.9059, 0.4469], ["Sm", 0.9165, 0.0784, 0.7647], ["O", 0.0679, 0.1395, 0.8828], ["O", 0.8015, 0.0696, 0.8956], ["Sm", 0.7624, 0.6607, 0.667], ["Sm", 0.4359, 0.0283, 0.5698], ["Sm", 0.9626, 0.0071, 0.928], ["O", 0.7525, 0.6789, 0.5477], ["O", 0.3683, 0.9124, 0.6206], ["O", 0.8966, 0.385, 0.9873]]}, "structure_after_r2scan": {"lattice_angstrom": [[11.361, 0.0, 0.0], [0.0, 11.361, 0.0], [0.0, 0.0, 32.846]], "sites_fractional": [["Ge", 0.9578, 0.9583, 0.4376], ["Ge", 0.2599, 0.271, 0.4267], ["Ge", 0.9792, 0.4738, 0.4276], ["Ge", 0.2762, 0.7626, 0.4266], ["Ge", 0.4982, 0.9659, 0.4366], ["Ge", 0.7562, 0.2693, 0.4319], ["Ge", 0.4809, 0.4771, 0.4321], ["Ge", 0.7697, 0.7495, 0.4252], ["Ge", 0.1217, 0.3732, 0.3841], ["Ge", 0.3866, 0.1212, 0.3922], ["Ge", 0.1139, 0.8704, 0.392], ["Ge", 0.3812, 0.6217, 0.3868], ["Ge", 0.6236, 0.3771, 0.3873], ["Ge", 0.873, 0.1185, 0.3944], ["Ge", 0.6278, 0.8647, 0.3872], ["Ge", 0.8814, 0.6183, 0.3848], ["Ge", 0.994, 0.2407, 0.346], ["Ge", 0.2488, 0.9987, 0.3485], ["Ge", 0.0031, 0.7491, 0.3445], ["Ge", 0.2494, 0.5015, 0.3444], ["Ge", 0.5004, 0.2487, 0.3457], ["Ge", 0.7486, 0.0017, 0.3469], ["Ge", 0.5012, 0.7482, 0.3437], ["Ge", 0.748, 0.4994, 0.3442], ["Ge", 0.125, 0.125, 0.3026], ["Ge", 0.375, 0.375, 0.3026], ["Ge", 0.125, 0.625, 0.3026], ["Ge", 0.375, 0.875, 0.3026], ["Ge", 0.625, 0.125, 0.3026], ["Ge", 0.875, 0.375, 0.3026], ["Ge", 0.625, 0.625, 0.3026], ["Ge", 0.875, 0.875, 0.3026], ["Ge", 0.0, 0.0, 0.2594], ["Ge", 0.25, 0.25, 0.2594], ["Ge", 0.0, 0.5, 0.2594], ["Ge", 0.25, 0.75, 0.2594], ["Ge", 0.5, 0.0, 0.2594], ["Ge", 0.75, 0.25, 0.2594], ["Ge", 0.5, 0.5, 0.2594], ["Ge", 0.75, 0.75, 0.2594], ["Ge", 0.125, 0.375, 0.2162], ["Ge", 0.375, 0.125, 0.2162], ["Ge", 0.125, 0.875, 0.2162], ["Ge", 0.375, 0.625, 0.2162], ["Ge", 0.625, 0.375, 0.2162], ["Ge", 0.875, 0.125, 0.2162], ["Ge", 0.625, 0.875, 0.2162], ["Ge", 0.875, 0.625, 0.2162], ["Ge", 0.0, 0.25, 0.1729], ["Ge", 0.25, 0.0, 0.1729], ["Ge", 0.0, 0.75, 0.1729], ["Ge", 0.25, 0.5, 0.1729], ["Ge", 0.5, 0.25, 0.1729], ["Ge", 0.75, 0.0, 0.1729], ["Ge", 0.5, 0.75, 0.1729], ["Ge", 0.75, 0.5, 0.1729], ["Ge", 0.125, 0.125, 0.1297], ["Ge", 0.375, 0.375, 0.1297], ["Ge", 0.125, 0.625, 0.1297], ["Ge", 0.375, 0.875, 0.1297], ["Ge", 0.625, 0.125, 0.1297], ["Ge", 0.875, 0.375, 0.1297], ["Ge", 0.625, 0.625, 0.1297], ["Ge", 0.875, 0.875, 0.1297], ["Ge", 0.0028, 0.9961, 0.0867], ["Ge", 0.2547, 0.2501, 0.0843], ["Ge", 0.9981, 0.5041, 0.087], ["Ge", 0.2486, 0.7502, 0.0876], ["Ge", 0.4956, 0.0058, 0.0863], ["Ge", 0.7476, 0.2511, 0.0908], ["Ge", 0.4952, 0.5021, 0.0848], ["Ge", 0.747, 0.7548, 0.0854], ["Ge", 0.1231, 0.3777, 0.0441], ["Ge", 0.3907, 0.1365, 0.0379], ["Ge", 0.1202, 0.8634, 0.0427], ["Ge", 0.3597, 0.6221, 0.0408], ["Ge", 0.6288, 0.3716, 0.0468], ["Ge", 0.8595, 0.1173, 0.0496], ["Ge", 0.6138, 0.8792, 0.0425], ["Ge", 0.8796, 0.6357, 0.0433], ["Ge", 0.9647, 0.2633, 0.012], ["Ge", 0.2647, 0.987, 0.0046], ["Ge", 0.0073, 0.7325, 0.9886], ["Ge", 0.2225, 0.5095, 0.9947], ["Ge", 0.5541, 0.246, 0.9941], ["Ge", 0.7289, 0.0179, 0.0003], ["Ge", 0.466, 0.769, 0.0007], ["Ge", 0.7659, 0.4871, 0.0068], ["Sm", 0.9325, 0.2596, 0.8561], ["Sm", 0.2565, 0.4617, 0.6051], ["O", 0.6003, 0.3762, 0.8358], ["Sm", 0.7222, 0.5048, 0.5117], ["N", 0.886, 0.4663, 0.6808], ["O", 0.3929, 0.7286, 0.8175], ["Si", 0.8706, 0.3631, 0.7173], ["Sm", 0.2206, 0.8139, 0.5883], ["N", 0.5394, 0.4878, 0.7555], ["O", 0.4308, 0.454, 0.8918], ["O", 0.8118, 0.2329, 0.7147], ["O", 0.9375, 0.5807, 0.6165], ["O", 0.867, 0.4017, 0.5403], ["O", 0.6969, 0.6683, 0.4637], ["Sm", 0.2173, 0.5097, 0.8806], ["O", 0.3539, 0.2433, 0.9093], ["Sm", 0.6994, 0.8312, 0.5086], ["Sm", 0.7122, 0.7535, 0.9395], ["O", 0.7699, 0.2961, 0.9122], ["O", 0.5761, 0.9052, 0.8984], ["O", 0.5234, 0.7124, 0.9557], ["Si", 0.96, 0.5338, 0.8396], ["Sm", 0.5022, 0.2837, 0.505], ["O", 0.6552, 0.658, 0.8843], ["N", 0.6516, 0.1307, 0.9679], ["O", 0.0656, 0.3831, 0.9058], ["N", 0.1318, 0.5111, 0.66], ["O", 0.292, 0.4397, 0.8195], ["O", 0.7786, 0.4388, 0.7488], ["O", 0.0541, 0.9054, 0.7939], ["O", 0.2899, 0.1868, 0.7986], ["N", 0.2739, 0.423, 0.9524], ["O", 0.8531, 0.4753, 0.8661], ["O", 0.1061, 0.6047, 0.9724], ["Sm", 0.9359, 0.8074, 0.8335], ["O", 0.5321, 0.9781, 0.7052], ["Si", 0.2235, 0.5492, 0.6981], ["O", 0.0454, 0.1716, 0.803], ["O", 0.0348, 0.6158, 0.8719], ["O", 0.7987, 0.172, 0.8109], ["Sm", 0.1826, 0.6017, 0.5146], ["O", 0.3053, 0.9342, 0.7854], ["Sm", 0.024, 0.9968, 0.5494], ["O", 0.2956, 0.6994, 0.4738], ["Sm", 0.3654, 0.5704, 0.7732], ["O", 0.8058, 0.9258, 0.9665], ["O", 0.393, 0.1241, 0.5006], ["Sm", 0.6653, 0.1207, 0.6803], ["Sm", 0.922, 0.7222, 0.5728], ["O", 0.9245, 0.6255, 0.8037], ["O", 0.3483, 0.598, 0.6765], ["O", 0.4415, 0.3786, 0.6197], ["O", 0.0445, 0.8849, 0.6088], ["O", 0.922, 0.7463, 0.6957], ["Sm", 0.4727, 0.4088, 0.6912], ["O", 0.65, 0.2676, 0.6287], ["O", 0.8013, 0.9156, 0.7999], ["Sm", 0.9352, 0.5083, 0.9311], ["Sm", 0.9658, 0.5916, 0.7362], ["Si", 0.703, 0.1714, 0.9177], ["O", 0.0375, 0.4239, 0.8235], ["O", 0.0447, 0.5101, 0.4741], ["Si", 0.6658, 0.5306, 0.7343], ["O", 0.3219, 0.9562, 0.88], ["O", 0.2289, 0.0437, 0.9555], ["Sm", 0.1634, 0.2388, 0.9367], ["Sm", 0.6457, 0.4557, 0.8944], ["O", 0.0356, 0.0102, 0.4808], ["Sm", 0.0345, 0.3262, 0.5136], ["Si", 0.7557, 0.9347, 0.593], ["Sm", 0.6595, 0.2908, 0.7796], ["O", 0.6269, 0.93, 0.5724], ["N", 0.8444, 0.8616, 0.4564], ["O", 0.0627, 0.983, 0.7129], ["Si", 0.4014, 0.3718, 0.9317], ["O", 0.6429, 0.5089, 0.6849], ["Sm", 0.6614, 0.0267, 0.838], ["O", 0.6099, 0.3839, 0.5592], ["Sm", 0.4445, 0.0401, 0.9228], ["Sm", 0.2394, 0.0326, 0.4781], ["Sm", 0.1592, 0.3291, 0.7783], ["Sm", 0.172, 0.0402, 0.8332], ["Sm", 0.9343, 0.9224, 0.6664], ["O", 0.0823, 0.755, 0.537], ["N", 0.1695, 0.6351, 0.737], ["O", 0.9959, 0.3646, 0.7405], ["O", 0.3943, 0.7763, 0.7406], ["Sm", 0.4291, 0.0936, 0.7554], ["O", 0.6746, 0.2426, 0.4761], ["O", 0.0625, 0.863, 0.9646], ["O", 0.5369, 0.48, 0.4817], ["O", 0.7911, 0.0494, 0.6204], ["N", 0.5401, 0.1472, 0.8039], ["Sm", 0.43, 0.2829, 0.8422], ["O", 0.7343, 0.54, 0.9573], ["O", 0.7364, 0.6544, 0.7385], ["Si", 0.4117, 0.8359, 0.7856], ["O", 0.6261, 0.7685, 0.6773], ["O", 0.282, 0.4294, 0.7237], ["Sm", 0.8414, 0.2789, 0.5914], ["O", 0.2751, 0.6303, 0.5758], ["O", 0.5393, 0.8959, 0.7918], ["O", 0.3721, 0.3646, 0.4492], ["O", 0.0489, 0.9016, 0.8785], ["O", 0.5824, 0.1591, 0.8904], ["O", 0.4934, 0.1961, 0.5724], ["O", 0.8664, 0.377, 0.4503], ["O", 0.0005, 0.3522, 0.6191], ["Sm", 0.4488, 0.8062, 0.6718], ["O", 0.7916, 0.991, 0.7123], ["Sm", 0.6769, 0.8511, 0.7391], ["Sm", 0.2021, 0.8389, 0.9168], ["O", 0.8408, 0.9173, 0.5518], ["O", 0.3697, 0.8827, 0.9778], ["Sm", 0.1649, 0.8441, 0.7428], ["O", 0.1799, 0.4168, 0.5447], ["N", 0.5283, 0.3516, 0.9555], ["O", 0.7967, 0.8198, 0.6198], ["O", 0.9732, 0.1787, 0.5546], ["O", 0.9069, 0.7032, 0.9469], ["O", 0.9999, 0.1743, 0.9697], ["Sm", 0.476, 0.7408, 0.8815], ["Si", 0.5493, 0.3094, 0.5967], ["Si", 0.9938, 0.4736, 0.6448], ["O", 0.1696, 0.2221, 0.4673], ["O", 0.236, 0.9687, 0.5429], ["O", 0.5379, 0.9373, 0.4878], ["O", 0.5353, 0.234, 0.7178], ["O", 0.2932, 0.6789, 0.9001], ["O", 0.3496, 0.9033, 0.4362], ["Sm", 0.9163, 0.0613, 0.7649], ["O", 0.0718, 0.1408, 0.8866], ["O", 0.7973, 0.0775, 0.897], ["Sm", 0.7729, 0.6465, 0.6604], ["Sm", 0.445, 0.0094, 0.557], ["Sm", 0.964, 0.0103, 0.9304], ["O", 0.7507, 0.6695, 0.5449], ["O", 0.3839, 0.8952, 0.6137], ["O", 0.8866, 0.3881, 0.99]]}, "definitions": "The barrier for holes is the channel's valence edge less the insulator's, and that for electrons is the insulator's conduction edge less the channel's. By our own rule, the glass's valence edge passes over one filled level for every 20 anions, which in oxides usually puts it 0.2 to 0.7 eV under the highest, and with nitrogen can put it further. Its conduction edge passes over up to as many empty levels that are spread over fewer than ten atoms.", "run_times": ["r²SCAN and HSE06 on the channel's crystal in our DFT code (8 atoms): 44 s on 16 vCPUs (Intel Xeon).", "melt, quench and vibrations of the glass with PET-MAD, 6 runs (101 atoms): 2,390 to 2,556 s each on 4 vCPUs (AMD EPYC).", "r²SCAN relaxation of the glass in our DFT code, 6 runs (101 atoms): 159 to 736 s each on 16 vCPUs (AMD EPYC, Intel Xeon).", "levels of the glass in our DFT code, once with HSE06 and twice with dielectric-dependent PBE0, 6 runs (101 atoms): 459 to 633 s each on 16 vCPUs (AMD EPYC, Intel Xeon).", "melt and quench of the insulator on the channel with PET-MAD, 10 runs (227 atoms): 548 to 1,308 s each on 16 vCPUs (AMD EPYC, Intel Xeon).", "r²SCAN relaxation of the stack in our DFT code, 10 runs (227 atoms): 321 to 969 s each on 16 vCPUs (AMD EPYC, Intel Xeon)."]}